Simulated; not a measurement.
{"formula": "V4O7", "space_group": "P-1", "property": "surface energy and work function", "of": {"face": "(2 1 4)", "termination": "1.5 O (out of 2 O), with 0.5 O (out of 2 O) at 0.98 Å and V4O3 at 1.31 Å beneath it as cut"}, "method": {"name": "r²SCAN on a slab", "program": "dft", "known_error": "In our r²SCAN tests on four faces of Fe and Ni, work functions were 0.25 to 1.0 eV too low, and Fe's mean surface energy matched measurement; other magnets' are untested."}, "notes": ["The slab was started in the crystal's magnetic order, and no other was tried at the face.", "The surface stress is rough: in our test on one face of a metal, it went from 0.8 to 1.9 N/m with the mesh and the thickness.", "The moments are sizes, for each element's outermost atoms, however deep those lie. Each is within a sphere whose radius is about 0.4 of its atom's shortest bond, so a change in that bond at the face changes the value by that alone.", "The cut isn't flat, but goes round some atoms.", "The cut breaks 16.2 V–O (1.88 to 2.10 Å) bonds per nm², for the two new faces together.", "The slab's atoms weren't shaken in DFT, so any distortion that orders the orbitals at the face may have been missed. In our tests with a U on six faces whose ions have a choice of orbitals, shaking lowered two surface energies, by 12 and 23%.", "The slab is bare and stoichiometric. A learned potential (PET-OMat) chose its cut and starting positions, from which r²SCAN relaxed it, with its middle held. A reconstruction may have been missed, and no other thickness was tried.", "The remaining notes are on the crystal's structure and ground state.", "Without a U, r²SCAN can turn an insulating oxide or halide with moments into a metal.", "r²SCAN can give a metal moments that are too large, or that the real one lacks, and can choose the wrong order."], "caution": "Some of these results are doubtful; see the notes after them.", "structure": {"cell": {"a": 5.543, "b": 6.769, "c": 6.972, "alpha": 64.39, "beta": 70.29, "gamma": 75.18}, "sites": [["V", "2i", 0.191, 0.0973, 0.2554], ["V", "2i", 0.1852, 0.0934, 0.7586], ["V", "2i", 0.2816, 0.6263, 0.5871], ["V", "2i", 0.2856, 0.6232, 0.0848], ["O", "2i", 0.0247, 0.1719, 0.0203], ["O", "2i", 0.083, 0.3872, 0.2572], ["O", "2i", 0.1736, 0.776, 0.2975], ["O", "2i", 0.204, 0.9459, 0.5649], ["O", "2i", 0.3534, 0.3322, 0.5921], ["O", "2i", 0.402, 0.5329, 0.8384], ["O", "2i", 0.4748, 0.8958, 0.8619]], "relaxed_in": "r²SCAN", "starting_structure": "a measured one from the Crystallography Open Database", "slab": {"atoms": 154, "thickness_A": 11.4, "surface_cell": {"a": 10.93, "b": 13.25, "gamma": 110.6}}}, "values": {"surface_energy_J_per_m2": 1.18, "work_function_eV": 5.0, "tensile_surface_stress_averaged_over_directions_N_per_m": 0.2, "outer_atoms_move_out_from_slab_middle_A": {"O": {"least": -0.2, "greatest": 0.03}}, "moment_within_spheres_of_topmost_atoms_μB": {"V": {"least": 0.63, "greatest": 1.33}}, "their_moment_within_spheres_in_the_crystal_μB": {"V": {"least": 0.99, "greatest": 1.29}}}, "ground_state": {"method": "r²SCAN", "program": "dft", "energy_above_hull_meV_per_atom": 0, "magnetic_order": "ferromagnetic"}, "notes_on_the_results": {"notes": ["In r²SCAN+U (U = 1 eV on V) the crystal has a gap of 0.28 eV. Here it's relaxed and cut without the U, which our slabs keep only for closed shells, or for magnets with a clear gap. The slab's d or f electrons may still have settled in other orbitals than the crystal's, which isn't checked directly.", "Another cut of this face gives 1.23 J/m².", "The remaining notes are on the crystal's structure and ground state.", "Learned potentials relaxed some other structures of this formula and put them higher, and DFT didn't calculate them, so one may still be lower."]}, "run_times": {"this_property": ["The learned potential PET-OMat, first guess at the structure, which DFT may not use (22 atoms): 14 s on 4 vCPUs (Intel Xeon).", "The learned potential PET-OMat, screening and relaxations of candidate slabs, 6 runs: from 9 s (at most 96 atoms) to 6.4 min (at most 96 atoms, 13 faces) on 16 vCPUs, summing to 16 min.", "r²SCAN relaxation in a fixed cell, 2 runs (44 atoms, 42 k-points, spin-polarised, cell with vacuum): 28 min (9 steps) and 50 min (17 steps) on 16 vCPUs.", "r²SCAN relaxation in a fixed cell, 3 runs (154 atoms, spin-polarised, cell with vacuum): from 99 min (15 k-points, 9 steps) to 3.9 h (12 k-points, 21 steps) on 32 vCPUs (AMD EPYC), summing to 7.5 h.", "r²SCAN single point, 5 runs (spin-polarised): from 7.4 min (22 atoms, 880 k-points) to 12 min (22 atoms, 1,000 k-points) on 16 vCPUs, summing to 46 min.", "r²SCAN single point, 3 runs (154 atoms, spin-polarised, cell with vacuum): from 38 min to 2.1 h (both of those: 25 k-points) on 32 vCPUs, summing to 3.6 h.", "Together these used 393 vCPU-hours.", "These runs were for 5 cuts of its faces together."]}}